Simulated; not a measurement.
{"film": "amorphous In–Ga oxide (In:Ga = 3:1)", "defect": "one N in place of an O", "method": "Plane-wave PAW DFT in our DFT code, at the one k-point (¼, ¼, ¼) and at the film's own fixed lattice. r²SCAN found the structures, with the middle of a smooth cutoff at 330 eV in the searches and then at 540 eV. HSE06, DD-PBE0 and HISS are single points at those structures, at 510 eV. DD-PBE0 has 1/ε∞ = 0.255 of exact exchange, by the film's calculated ε∞, and HISS is a double range-separated hybrid. An even number of electrons was relaxed without spin, and then tested for a lower magnetic state in r²SCAN, but not in the hybrids. \"HSE06, relaxed\" is no single point, but has each structure converged again in HSE06. At each charge DFT relaxed starting structures about the site. Where a first round of those gave a form of the wanted sort, with an even number of electrons, a learned potential proposed more. The lowest form of that sort was taken, which needn't be the lowest in the cell. Where hops were searched, it then settled, step by step, into any lower minimum that it reaches with its charge kept, either over less than 0.2 eV or, if that minimum is no hop away, by a way no higher than its lowest hop. The film wasn't annealed about it. At −1 it's the ion N³⁻ at the chosen O's site, or within 2.5 Å of it. At 0 that N has one hole, and at +1 it's bonded to a neighbouring O, wherever the two then lie. A lone N with two holes, or one that is bonded to several O, wasn't searched. A single hole counts as trapped if two atoms have at least 0.45 of its spin in r²SCAN, by Hirshfeld's moments. r²SCAN tends to spread a hole, and to distort the film too little about it. It may find none where a hybrid would, and the hybrids' single points may bind one too weakly. That, or a missed form, would make the correlation energy U too low. A formation energy has the Fermi level at the same method's conduction edge, counts N from ½N₂ and O from ½O₂ at rest, and has Kumagai and Oba's correction for a charge's images. A level (q/q′) is the Fermi level at which those charges' lowest forms tie. Unless they say otherwise, levels are counted from the same method's conduction edge in the perfect cell, with its atoms at rest, so a positive one is in the band. The valence edge is that cell's highest filled level, and a level under it means that the holes would rather be in the band. Two charges' forms may lie at different places, and what is calculated from both then includes the energy of that move. A site that has no such form, as one that traps nothing, has no value. Two sites that lead to one form count once. Each quantity is over the sites that have it in all the methods shown, if there are at least four, and a method that lacks over a fifth of its sites isn't shown. Any groups are by the metals about the defect's anion, or for a level or a filling about the O that was taken out.", "film's_making": "The film is modelled by 8 cubic, periodic and stoichiometric cells of 180 atoms, with no surface and no hydrogen of their own. A learned potential cooled each from a melt, at 10 K/ps from 1,900 to 700 K, at no pressure. r²SCAN relaxed the cells to zero pressure, though a cube keeps a shear stress of about 1 GPa, and aged them: it put a vacancy (neutral, and +2) or a proton at each O, or a hydride beside each metal atom, relaxed, undid that and relaxed again, and kept any form that was over 0.04 eV lower with no O–O or metal–metal bond. A wider search can still find lower ones. A sputtered or ALD film isn't made so, and its structure may differ.", "known_errors": {"levels": "At 30 sites of ten such defects in three compositions, r²SCAN's search was repeated with up to twice the starts and other random shakes. Of their 55 forms, 51 kept their energy within 0.05 eV. The other four differed by 0.3 to 0.5 eV (20 to 35% of r²SCAN's mean gap), two each way, so a search can miss a lower form. In cells four times as large, relaxed again in r²SCAN at the lower cutoff and with no new search, 55 formation energies moved by 0.13 eV, and 39 levels by 0.12 (root mean squares; both about 9% of that gap). Those of charged added O, of two holes and of two trapped electrons moved by up to 0.5. At the same structures, 16 r²SCAN levels differed in VASP by 0.04 eV, and 47 formation energies by 0.08 (root mean squares; 3 and 6% of that gap). From each method's conduction edge, 27 two-electron levels of added O, and of N, F or Cl in an O's place, lay on average 0.60 eV higher in r²SCAN than in the RPA with G₀W₀'s edge, and 0.42 higher in HSE06 (20 and 14% of G₀W₀'s gap). DD-PBE0's and HISS's differed from the RPA's by 2 and 4% of it (root mean squares)."}, "lab_check": {"levels": "No energy or level of this defect in an amorphous film was compared with a measurement, so those and their trends with composition are unchecked. In crystals, the enthalpies of making Zn₃N₂, GaN and InN from their metals' oxides and N₂, with O₂ given off, were compared with measured ones, at 298 K and with r²SCAN's harmonic modes. HSE06's were 8% too low (0.39 eV for each N; a root mean square), which misses our bar of 0.2 eV, DD-PBE0's 8%, r²SCAN's 6% and HISS's 3%. HSE06's changes between metals were off by 22% of the measured changes, within our bar of 50%. In crystalline ZnO, the (0/−1) level's depth under the conduction edge was compared with a measured optical threshold. HSE06's was 45% too shallow (0.95 eV), which misses our bar of 0.3 eV, r²SCAN's 72%, DD-PBE0's 30% and HISS's 27%, though a threshold can overstate a level's depth. There HSE06 puts most of the neutral form's hole on N, as is observed. The level's change between oxides is unchecked. HSE06's gap of amorphous InGaZnO₄ is 21% under measured ones, and DD-PBE0's and HISS's are 8 to 9% over."}, "density_g/cm³": 6.51, "sites": "16 in 8 cells, each an O that was chosen at random, apart from its cell's others", "mean_gap_eV": {"r²SCAN": 1.3, "HSE06": 2.27, "DD-PBE0": 3.01, "HISS": 3.22, "HSE06, relaxed": 2.33}, "sites_with_a_form_from_r²SCAN's_search,_by_charge": {"+1": 16, "0": 16, "−1": 16}, "sites_with_both_even_charges,_by_the_stablest_at_the_conduction_edge": {"r²SCAN": {"−1": 13, "0": 3}, "HSE06": {"−1": 15, "0": 1}, "DD-PBE0": {"−1": 16}, "HISS": {"−1": 15, "0": 1}, "HSE06, relaxed": {"−1": 15, "0": 1}}, "the level (+1/−1) from the conduction edge, in eV": {"sites": 16, "mean": {"r²SCAN": -0.34, "HSE06": -0.47, "DD-PBE0": -0.79, "HISS": -0.88, "HSE06, relaxed": -0.5}, "standard_deviation": {"r²SCAN": 0.22, "HSE06": 0.23, "DD-PBE0": 0.23, "HISS": 0.27, "HSE06, relaxed": 0.23}, "least": {"r²SCAN": -0.89, "HSE06": -1.06, "DD-PBE0": -1.39, "HISS": -1.62, "HSE06, relaxed": -1.09}, "most": {"r²SCAN": 0.0, "HSE06": -0.06, "DD-PBE0": -0.38, "HISS": -0.41, "HSE06, relaxed": -0.12}, "HSE06's_mean_by_the_metals": {"In3Ga": "-0.57 at 6 sites", "InGa2": "-0.37 at 3 sites"}}, "the level (+1/0) from the conduction edge, in eV": {"sites": 15, "mean": {"r²SCAN": -0.29, "HSE06": -0.27, "DD-PBE0": -0.6, "HISS": -0.81, "HSE06, relaxed": -0.3}, "standard_deviation": {"r²SCAN": 0.28, "HSE06": 0.31, "DD-PBE0": 0.31, "HISS": 0.39, "HSE06, relaxed": 0.3}, "least": {"r²SCAN": -0.97, "HSE06": -0.91, "DD-PBE0": -1.24, "HISS": -1.59, "HSE06, relaxed": -0.93}, "most": {"r²SCAN": 0.06, "HSE06": 0.12, "DD-PBE0": -0.21, "HISS": -0.2, "HSE06, relaxed": 0.06}, "HSE06's_mean_by_the_metals": {"In3Ga": "-0.26 at 5 sites", "InGa2": "-0.08 at 3 sites"}}, "the level (0/−1) from the conduction edge, in eV": {"sites": 15, "mean": {"r²SCAN": -0.37, "HSE06": -0.65, "DD-PBE0": -0.96, "HISS": -0.95, "HSE06, relaxed": -0.68}, "standard_deviation": {"r²SCAN": 0.35, "HSE06": 0.4, "DD-PBE0": 0.4, "HISS": 0.47, "HSE06, relaxed": 0.39}, "least": {"r²SCAN": -0.94, "HSE06": -1.29, "DD-PBE0": -1.62, "HISS": -1.68, "HSE06, relaxed": -1.32}, "most": {"r²SCAN": 0.41, "HSE06": 0.29, "DD-PBE0": -0.02, "HISS": 0.13, "HSE06, relaxed": 0.23}, "HSE06's_mean_by_the_metals": {"In3Ga": "-0.86 at 5 sites", "InGa2": "-0.66 at 3 sites"}}, "the level (+1/−1) over the valence edge, in eV": {"sites": 16, "mean": {"r²SCAN": 0.95, "HSE06": 1.81, "DD-PBE0": 2.22, "HISS": 2.33, "HSE06, relaxed": 1.82}, "standard_deviation": {"r²SCAN": 0.24, "HSE06": 0.25, "DD-PBE0": 0.25, "HISS": 0.29, "HSE06, relaxed": 0.26}, "least": {"r²SCAN": 0.35, "HSE06": 1.15, "DD-PBE0": 1.56, "HISS": 1.52, "HSE06, relaxed": 1.15}, "most": {"r²SCAN": 1.3, "HSE06": 2.2, "DD-PBE0": 2.61, "HISS": 2.78, "HSE06, relaxed": 2.18}, "HSE06's_mean_by_the_metals": {"In3Ga": "1.71 at 6 sites", "InGa2": "1.90 at 3 sites"}}, "the level (+1/0) over the valence edge, in eV": {"sites": 15, "mean": {"r²SCAN": 1.01, "HSE06": 2.01, "DD-PBE0": 2.41, "HISS": 2.41, "HSE06, relaxed": 2.03}, "standard_deviation": {"r²SCAN": 0.28, "HSE06": 0.32, "DD-PBE0": 0.32, "HISS": 0.41, "HSE06, relaxed": 0.33}, "least": {"r²SCAN": 0.27, "HSE06": 1.3, "DD-PBE0": 1.7, "HISS": 1.55, "HSE06, relaxed": 1.31}, "most": {"r²SCAN": 1.37, "HSE06": 2.4, "DD-PBE0": 2.8, "HISS": 3.02, "HSE06, relaxed": 2.4}, "HSE06's_mean_by_the_metals": {"In3Ga": "2.02 at 5 sites", "InGa2": "2.19 at 3 sites"}}, "the level (0/−1) over the valence edge, in eV": {"sites": 15, "mean": {"r²SCAN": 0.92, "HSE06": 1.63, "DD-PBE0": 2.05, "HISS": 2.27, "HSE06, relaxed": 1.65}, "standard_deviation": {"r²SCAN": 0.37, "HSE06": 0.41, "DD-PBE0": 0.42, "HISS": 0.48, "HSE06, relaxed": 0.4}, "least": {"r²SCAN": 0.37, "HSE06": 0.98, "DD-PBE0": 1.4, "HISS": 1.5, "HSE06, relaxed": 0.99}, "most": {"r²SCAN": 1.7, "HSE06": 2.54, "DD-PBE0": 2.97, "HISS": 3.32, "HSE06, relaxed": 2.53}, "HSE06's_mean_by_the_metals": {"In3Ga": "1.42 at 5 sites", "InGa2": "1.61 at 3 sites"}}, "the correlation energy U, which is the second electron's level less the first's, in eV": {"sites": 15, "mean": {"r²SCAN": -0.08, "HSE06": -0.38, "DD-PBE0": -0.36, "HISS": -0.13, "HSE06, relaxed": -0.38}, "standard_deviation": {"r²SCAN": 0.44, "HSE06": 0.53, "DD-PBE0": 0.54, "HISS": 0.67, "HSE06, relaxed": 0.52}, "least": {"r²SCAN": -0.68, "HSE06": -1.33, "DD-PBE0": -1.33, "HISS": -1.49, "HSE06, relaxed": -1.26}, "most": {"r²SCAN": 0.82, "HSE06": 0.69, "DD-PBE0": 0.71, "HISS": 1.08, "HSE06, relaxed": 0.7}, "HSE06's_mean_by_the_metals": {"In3Ga": "-0.60 at 5 sites", "InGa2": "-0.57 at 3 sites"}}, "the formation energy at charge +1, in eV": {"sites": 16, "mean": {"r²SCAN": 5.0, "HSE06": 5.03, "DD-PBE0": 5.37, "HISS": 5.67, "HSE06, relaxed": 5.06}, "standard_deviation": {"r²SCAN": 0.37, "HSE06": 0.38, "DD-PBE0": 0.38, "HISS": 0.45, "HSE06, relaxed": 0.37}, "least": {"r²SCAN": 4.41, "HSE06": 4.58, "DD-PBE0": 4.92, "HISS": 5.24, "HSE06, relaxed": 4.64}, "most": {"r²SCAN": 5.92, "HSE06": 5.97, "DD-PBE0": 6.33, "HISS": 6.85, "HSE06, relaxed": 5.99}}, "the formation energy at charge 0, in eV": {"sites": 15, "mean": {"r²SCAN": 4.71, "HSE06": 4.76, "DD-PBE0": 4.77, "HISS": 4.86, "HSE06, relaxed": 4.76}, "standard_deviation": {"r²SCAN": 0.17, "HSE06": 0.18, "DD-PBE0": 0.18, "HISS": 0.21, "HSE06, relaxed": 0.18}, "least": {"r²SCAN": 4.42, "HSE06": 4.47, "DD-PBE0": 4.47, "HISS": 4.53, "HSE06, relaxed": 4.47}, "most": {"r²SCAN": 4.98, "HSE06": 5.06, "DD-PBE0": 5.08, "HISS": 5.26, "HSE06, relaxed": 5.06}, "HSE06's_mean_by_the_metals": {"In3": "4.65 at 3 sites", "In3Ga": "4.92 at 4 sites", "InGa2": "4.68 at 5 sites"}}, "the formation energy at charge −1, in eV": {"sites": 16, "mean": {"r²SCAN": 4.32, "HSE06": 4.1, "DD-PBE0": 3.79, "HISS": 3.9, "HSE06, relaxed": 4.05}, "standard_deviation": {"r²SCAN": 0.32, "HSE06": 0.33, "DD-PBE0": 0.33, "HISS": 0.36, "HSE06, relaxed": 0.33}, "least": {"r²SCAN": 3.98, "HSE06": 3.7, "DD-PBE0": 3.39, "HISS": 3.42, "HSE06, relaxed": 3.65}, "most": {"r²SCAN": 5.06, "HSE06": 4.92, "DD-PBE0": 4.62, "HISS": 4.8, "HSE06, relaxed": 4.86}, "HSE06's_mean_by_the_metals": {"In2Ga2": "4.01 at 3 sites", "In3Ga": "3.96 at 6 sites"}}, "the energy of filling the same site's vacancy from ½N₂, from charge 0 to −1, with electrons at the conduction edge, in eV": {"sites": 12, "mean": {"r²SCAN": 0.5, "HSE06": 0.47, "DD-PBE0": 0.13, "HISS": -0.22, "HSE06, relaxed": 0.45}, "standard_deviation": {"r²SCAN": 0.39, "HSE06": 0.42, "DD-PBE0": 0.42, "HISS": 0.5, "HSE06, relaxed": 0.43}, "least": {"r²SCAN": -0.1, "HSE06": -0.16, "DD-PBE0": -0.52, "HISS": -1.2, "HSE06, relaxed": -0.21}, "most": {"r²SCAN": 1.04, "HSE06": 0.95, "DD-PBE0": 0.61, "HISS": 0.41, "HSE06, relaxed": 0.95}, "HSE06's_mean_by_the_metals": {"In3Ga": "0.42 at 4 sites", "InGa2": "0.55 at 3 sites"}, "note": "Those that have it needn't be typical."}, "the energy of filling the same site's vacancy from ½N₂, from charge +2 to −1, with electrons at the conduction edge, in eV": {"sites": 14, "mean": {"r²SCAN": 1.64, "HSE06": 1.37, "DD-PBE0": 0.4, "HISS": 0.1, "HSE06, relaxed": 1.26}, "standard_deviation": {"r²SCAN": 0.75, "HSE06": 0.79, "DD-PBE0": 0.8, "HISS": 0.89, "HSE06, relaxed": 0.81}, "least": {"r²SCAN": 0.42, "HSE06": 0.16, "DD-PBE0": -0.81, "HISS": -1.17, "HSE06, relaxed": 0.03}, "most": {"r²SCAN": 3.02, "HSE06": 2.89, "DD-PBE0": 1.94, "HISS": 1.93, "HSE06, relaxed": 2.81}, "HSE06's_mean_by_the_metals": {"In3Ga": "1.30 at 5 sites", "InGa2": "1.14 at 3 sites"}}}